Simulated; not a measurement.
{"formula": "Y2RuZn", "space_group": "Fm-3m", "property": "plasma frequency and Fermi velocity", "method": {"name": "r²SCAN", "program": "The DFT code and BoltzTraP2 26.3.1", "known_error": "In our tests on 28 metals, its plasma frequencies missed the measured ones by 13% in the median and were mostly too high, most of all in the magnets Fe and FeSn, at 1.7 and 2.6 times the measured."}, "notes": ["BoltzTraP2 interpolated the bands from 220 irreducible k-points. The sums over the Fermi surface are at 300 K, without spin–orbit coupling. The plasma frequency is Drude's, unscreened. All electrons are taken to have one mean free path λ, which isn't calculated. Correlations that make electrons heavier are left out."], "structure": {"cell": {"a": 6.934}, "sites": [["Y", "8c", 0.25, 0.25, 0.25], ["Ru", "4a", 0, 0, 0], ["Zn", "4b", 0.5, 0.5, 0.5]], "relaxed_in": "r²SCAN", "starting_structure": "a calculated one from the Open Quantum Materials Database"}, "values": {"plasma_frequency_eV": 4.78, "rms_fermi_velocity_1e5_m_per_s": 5.57, "resistivity_times_mean_free_path_1e-16_ohm_m2": 12.4}, "ground_state": {"method": "r²SCAN", "program": "dft", "energy_above_hull_meV_per_atom": 29, "magnetic_order": "none"}, "notes_on_the_results": {"notes": ["On their own k-mesh, these sums have 0.59 states per eV and atom at the Fermi level.", "The remaining notes are on the crystal's structure and ground state.", "The crystal lies 29 meV per atom above another structure of this formula, one from OQMD in space group P4/mmm."]}, "run_times": {"this_property": ["r²SCAN single point with band energies, 5 runs (4 atoms, 8×8×8 k-mesh): from 7 s (bands at 45 k-points) to 14 s (bands at 320 k-points) on 4 vCPUs, summing to 49 s.", "BoltzTraP2, band interpolation and Boltzmann transport, 3 runs (4 atoms): from 6 s (2 bands, 45 irreducible k-points) to 8 s (3 bands, 104 irreducible k-points) on 4 vCPUs (AMD EPYC), summing to 21 s.", "Together these used 4.7 vCPU-minutes."]}}